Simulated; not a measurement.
{"formula": "Pr2Ru3Ge5", "space_group": "Ibam", "property": "optical response and colour of a metal", "method": {"name": "r²SCAN", "program": "our DFT code", "known_error": "In our tests on 21 metals, its reflectance near 633 nm missed the measured one by 4 percentage points in the median, but by 19 to 28 in copper, TiN and AuAl₂, and in an earlier test by 38 in VN."}, "notes": ["The spectrum is that of independent particles, without local fields or spin–orbit coupling. The free electrons' damping isn't calculated, but taken as 0.1 eV. The transitions between bands are smeared by 0.1 eV, and their lifetimes, which would smooth peaks and dips, are left out.", "A reflectance is a flat surface's at normal incidence, and the colour is that of its mirror reflection in daylight. They and ε are means over polarisations. The film is free-standing and has that mean ε, and the sunlight is AM1.5G. The sphere is far smaller than the wavelength, and a value for a range is a mean over photon energy. The dip is the lowest clear local minimum from 390 to 750 nm, and its place is only rough.", "The 4f electrons of Pr are held in the core, so every transition from or to them is missing.", "The lowest plasmon is taken as the first energy at which ε₁ rises through zero with an ε₂ under 2, or under 5 if that zero is sharp. The strongest peak of energy loss can lie far higher. Over 8 eV ε₁ often grazes zero, so the plasmon can be many eV wide, and another zero could have counted. Its energy hasn't been tested against measurement.", "The remaining notes are on the crystal's structure and ground state.", "Pr is calculated as trivalent, with its 4f electrons held in the core, so their moment and levels are left out. Its PAW file is pslibrary's, regenerated with an added f projector that was set by agreement with VASP."], "values": {"unscreened_plasma_energy_of_free_electrons_eV": 1.52, "least_unscreened_plasma_energy_over_polarisations_eV": 1.0, "polarisation_of_plasmon_and_onset": "along c", "lowest_plasmon_eV": 17.01, "interband_onset_eV": null, "reflectance_percent": {"450 nm": 41, "550 nm": 45, "633 nm": 46, "650 nm": 46}, "permittivity_at_633_nm": {"ε1": 8.7, "ε2": 18}, "dip_in_reflectance": {"wavelength_nm": 450, "reflectance_percent": 41}, "interband_ε2": {"0.5 eV": 44, "0.75 eV": 35, "1 eV": 28, "1.25 eV": 25, "1.5 eV": 18, "2 eV": 18, "3 eV": 14, "5 eV": 11}, "colour_CIELAB": {"L*": 73, "a*": 0, "b*": 4, "C*": 4}, "sunlight_absorbed_by_an_opaque_piece_percent": 51, "daylight_through_a_10_nm_film_percent": 26, "width_of_hyperbolic_range_eV": 0.0, "absorption_of_a_small_sphere_in_water_um2_per_um3": {"400 to 700 nm": 12, "700 to 1350 nm": 5.2}, "mean_interband_ε2_from_800_to_2500_nm": 29}, "structure": {"cell": {"a": 9.985, "b": 12.491, "c": 5.887}, "sites": [["Pr", "8j", 0.2315, 0.364, 0], ["Ru", "4a", 0, 0, 0.25], ["Ru", "8j", 0.094, 0.6452, 0], ["Ge", "4b", 0.5, 0, 0.25], ["Ge", "8g", 0, 0.2111, 0.25], ["Ge", "8j", 0.1689, 0.092, 0]], "relaxed_in": "r²SCAN", "starting_structure": "a calculated one from the Materials Project"}, "ground_state": {"method": "r²SCAN", "program": "our DFT code", "energy_above_hull_meV_per_atom": 0, "magnetic_order_without_4f_moments": "none"}, "notes_on_the_results": {"notes": ["The free electrons' plasma energy is 1.52 eV (1.5 along a, 1.0 along b and 1.9 along c). The plasmon is given for light polarised along c, where the crystal conducts best. That polarisation's ε₁ first rises through zero at 0.44 eV, but with an ε₂ of 55 that is too damped to count as a plasmon. The lowest zero that is sharp, or has little loss, is the plasmon at 17.01 eV.", "Up to 8 eV, the mean ε₂ of the transitions between bands has a local peak of 16 at 3.5 eV. For light polarised along c, the ε₂ of the transitions between bands is already over 1 at 0.3 eV, the lowest energy that is looked at, so no onset is given. A clear window, in which it stays under 1 just above the plasmon, is looked for only where the plasmon lies under 5 eV.", "At 633 nm, depending on the polarisation, it reflects 44% along a, 51% along b and 44% along c, a contrast of 7 points.", "The absorption of a small sphere of it in water has no strong, clear peak between 0.5 and 5 eV, but rises to 43 μm² per μm³ by 5 eV. The sphere's plasmon needs ε₁ near −3.5 and a small ε₂.", "From 4.61 eV to 5.68 eV, ε₁ is negative for one polarisation and positive for another, and that is the widest of several such stretches. But to count as hyperbolic it has to be larger in size than ε₂ in both, and no such range is 0.05 eV wide. Within that stretch it comes nearest at 5.32 eV, where ε is 2.0 + 11i along a, 0.18 + 11i along b and −1.2 + 11i along c."]}, "run_times": {"this_property": ["Our DFT code, r²SCAN single point with independent-particle optics (20 atoms, 192 k-points, 96-point k-mesh for the optics, 298 bands, k·p interpolation between the k-points): 86 s on 16 vCPUs (AMD EPYC)."]}}